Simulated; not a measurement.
{"material": "P6₃/mmc TiSe(10-10) on I4/mmm WSi₂(001)", "family": "joints between two conductors", "design": {"substrate": "WSi2", "film": "TiSe", "fit": 1}, "method": "One abrupt interface between two stoichiometric slabs in vacuum, at 0 K, with the film strained to the substrate. Indices are on the axes of each space group's standard setting. Each crystal was relaxed beforehand in r²SCAN+rVV10 in VASP. The learned potential PET-MAD ranked its faces and endings, and with D3 chose the arrangement, and but for magnetic metals and some other magnets set the film's thinning and inner displacements and each slab's far face, which DFT holds as they are. r²SCAN+rVV10 in our DFT code (PAW, 480 eV, dipole correction) relaxed up to 6 Å on each side of the interface, and the same atoms of each slab alone, for up to three pairs of endings. The values are those of the pair with the highest work of separation less the cost of its two cuts, which is the potential's less what the bare slabs gain in DFT.", "check_against_measurements": {"summary": "The works were compared with published values for 30 pairs. The 6 pairs of solid elements, whose values rest on estimated surface energies, were 0.27 J/m² off (root mean square), but the 24 of a metal on a carbide, nitride or boride, mostly measured as liquid drops and then raised by 28% (the median by which the solid metals' calculated surface energies exceed their liquids' measured surface tensions), were 1.3 J/m² too high on average, and their differences hardly beat predicting none (1.15 against 1.26 J/m²). The work functions of 41 faces, nearly all of elements, were 0.31 eV off, and 0.11 eV too low on average. Works between other compounds, and the distance, are unchecked. About a fifth of the library was added after this comparison: most of its magnets, ordered alloys and semimetals, every crystal of over 24 atoms, and those with Pr, Nd or a noble gas.", "properties": {"work of separation": {"bar": "missed, with an error in a change of 1.18 J/m², against a bar of 0.45 and 1.44 for predicting no change", "least_change_taken_as_resolved": "1.45 J/m²"}, "contact potential": {"bar": "missed, with an error in a change of 0.41 eV, against a bar of 0.30 and 0.82 for predicting no change", "least_change_taken_as_resolved": "0.45 eV"}}}, "warnings": ["Nothing tests how far the two crystals would react in time, or whether this interface could be grown. Other faces, endings or oxygen contents can give very different values."], "caution": "Some of these results are doubtful; see the notes after them.", "substrate": {"formula": "WSi2", "space_group": "I4/mmm", "lattice_lengths_A": [3.204, 3.204, 7.795], "face": "(001)", "cells_in_the_ending": 1, "outer_planes_before_relaxing": "Si, W at 1.3 Å, Si at 2.6 Å", "on_the_relaxed_bare_face": "each element's outermost atom lies at a depth of 0.0 Å for Si and 1.2 Å for W", "bare_work_function_eV": 4.58}, "film": {"formula": "TiSe", "space_group": "P6_3/mmc", "lattice_lengths_A": [3.415, 3.415, 6.753], "face": "(10-10)", "cells_in_the_ending": 1, "outer_planes_before_relaxing": "Se, Ti₂ at 1.0 Å, Se at 2.0 Å, Se at 3.0 Å", "on_the_relaxed_bare_face": "each element's outermost atom lies at a depth of 0.0 Å for Se and 1.3 Å for Ti", "note": "The lattice lengths are the unstrained crystal's, and the bare levels the strained film's.", "bare_work_function_eV": 3.93}, "fit": "4 cells of TiSe(10-10) on 9 of WSi₂(001), with [2-423] along [100], in 92.4 Å² and 145 atoms; the film is strained by +0.6% and −0.5% in the plane and +0.0% along its normal", "values": {"work_of_separation_J_per_m2": 1.8, "shortest_distance_across_A": 2.28, "contact_potential_eV": -0.65}, "standard_errors": {}, "definitions": {"work_of_separation_J_per_m2": "The energy to part the interface into two relaxed slabs, with the film still strained.", "shortest_distance_across_A": "The shortest distance between an atom of the substrate and one of the film.", "contact_potential_eV": "The film's work function less the substrate's, on the bare faces that join."}, "search": ["the learned potential PET-MAD, with D3's dispersion, relaxed 32 placings, and has a work of separation of 1.62 J/m² for this one", "WSi₂ ends, before relaxing and in one cell of its face, in Si, W at 1.3 Å, Si at 2.6 Å", "TiSe ends, before relaxing and in one cell of its face, in Se, Ti₂ at 1.0 Å, Se at 2.0 Å, Se at 3.0 Å"], "other_endings": [], "bonding": "shortest distance across 2.28 Å (Se–Si, the film's atom first); contacts within 1.17 times their covalent radii and 0.7 Å of both atoms' shortest: Se–Si 3.2 per nm² at 2.28–2.36 Å, Ti–Si 19.5 per nm² at 2.57–3.02 Å, Se–W 1.1 per nm² at 2.91 Å, Ti–W 4.3 per nm² at 2.96–2.98 Å", "structure": {"cell_A": [[9.611, 0.0, 0.0], [0.0, 9.611, 0.0], [0.0, 0.0, 38.4]], "symbols": "Si W Si Si W Si Si W Si Si W Si Si W Si Si W Si Si W Si Si W Si Si W Si Si W Si Si W Si Si W Si Si W Si Si W Si Si W Si Si W Si Si W Si Si W Si Si W Si Si W Si Si W Si Si W Si Si W Si Si W Si Si W Si Si W Si Si W Si Se Ti Ti Se Se Ti Ti Se Se Ti Ti Se Se Ti Ti Se Se Ti Ti Se Se Ti Ti Se Se Ti Ti Se Se Ti Ti Se Se Ti Ti Se Se Ti Ti Se Se Ti Ti Se Se Ti Ti Se Se Ti Ti Se Se Ti Ti Se Se Ti Ti Se Se Ti Ti Se", "substrate_atoms": 81, "positions_from_the_learned_potential_A": [[1.61, 1.6, 7.68], [0.0, 9.61, 8.95], [1.61, 1.6, 10.2], [0.0, 9.61, 11.51], [1.6, 1.6, 12.8], [9.61, 0.0, 14.07], [1.6, 1.63, 15.42], [0.03, 9.59, 16.55], [1.58, 1.6, 18.11], [1.61, 4.8, 7.68], [0.0, 3.2, 8.95], [1.61, 4.8, 10.2], [0.0, 3.2, 11.51], [1.6, 4.81, 12.8], [0.01, 3.2, 14.1], [1.61, 4.8, 15.44], [9.6, 3.19, 16.73], [1.49, 4.86, 18.09], [1.61, 8.01, 7.68], [0.0, 6.41, 8.95], [1.61, 8.01, 10.2], [0.0, 6.41, 11.51], [1.6, 8.01, 12.8], [9.61, 6.4, 14.08], [1.62, 7.99, 15.31], [0.01, 6.43, 16.59], [1.6, 8.01, 17.75], [4.81, 1.6, 7.68], [3.21, 9.61, 8.95], [4.81, 1.6, 10.2], [3.2, 9.61, 11.51], [4.81, 1.6, 12.8], [3.21, 0.0, 14.08], [4.81, 1.62, 15.4], [3.18, 9.6, 16.58], [4.7, 1.5, 17.88], [4.81, 4.8, 7.68], [3.21, 3.2, 8.95], [4.81, 4.8, 10.2], [3.2, 3.2, 11.51], [4.81, 4.81, 12.8], [3.2, 3.21, 14.11], [4.82, 4.79, 15.43], [3.18, 3.21, 16.74], [4.82, 4.79, 17.97], [4.81, 8.01, 7.68], [3.21, 6.41, 8.95], [4.81, 8.01, 10.2], [3.2, 6.41, 11.51], [4.81, 8.01, 12.8], [3.22, 6.4, 14.1], [4.82, 8.0, 15.44], [3.21, 6.4, 16.64], [4.75, 8.14, 18.1], [8.01, 1.6, 7.68], [6.41, 9.61, 8.95], [8.01, 1.6, 10.2], [6.41, 9.61, 11.51], [8.01, 1.6, 12.8], [6.41, 9.61, 14.1], [8.01, 1.6, 15.41], [6.42, 0.01, 16.73], [8.15, 1.46, 17.91], [8.01, 4.8, 7.68], [6.41, 3.2, 8.95], [8.01, 4.8, 10.2], [6.41, 3.2, 11.51], [8.01, 4.81, 12.8], [6.41, 3.2, 14.1], [7.99, 4.8, 15.4], [6.42, 3.19, 16.72], [8.11, 4.91, 17.89], [8.01, 8.01, 7.68], [6.41, 6.41, 8.95], [8.01, 8.01, 10.2], [6.41, 6.41, 11.51], [8.01, 8.01, 12.8], [6.4, 6.42, 14.11], [7.99, 8.02, 15.42], [6.4, 6.43, 16.75], [8.01, 8.04, 18.11], [2.71, 4.52, 30.72], [0.44, 4.38, 29.44], [2.57, 2.26, 29.44], [2.7, 9.33, 28.86], [1.5, 3.31, 27.54], [8.68, 3.34, 26.75], [1.53, 0.88, 26.74], [3.9, 0.91, 25.74], [2.7, 4.53, 24.71], [0.28, 4.51, 23.8], [2.72, 2.12, 23.82], [2.71, 9.35, 22.82], [1.5, 3.3, 21.75], [1.32, 5.63, 20.81], [3.17, 3.85, 19.79], [4.16, 1.23, 20.17], [0.3, 2.12, 30.72], [7.65, 1.98, 29.44], [0.17, 9.46, 29.44], [0.3, 6.92, 28.86], [8.71, 0.91, 27.54], [6.28, 0.94, 26.75], [8.74, 8.09, 26.74], [1.5, 8.12, 25.74], [0.29, 2.1, 24.72], [7.48, 2.14, 23.83], [0.27, 9.35, 23.67], [0.28, 6.91, 22.82], [8.7, 0.91, 21.52], [9.38, 2.92, 19.75], [1.64, 0.96, 20.81], [1.53, 8.1, 20.01], [7.51, 9.33, 30.72], [5.25, 9.19, 29.44], [7.37, 7.06, 29.44], [7.51, 4.52, 28.86], [6.3, 8.12, 27.54], [3.87, 8.15, 26.75], [6.33, 5.69, 26.74], [8.71, 5.72, 25.74], [7.51, 9.33, 24.72], [5.1, 9.33, 23.8], [7.51, 6.9, 23.81], [7.48, 4.49, 22.83], [6.32, 8.11, 21.74], [6.7, 0.24, 19.76], [8.66, 7.98, 20.82], [8.4, 5.47, 20.17], [5.11, 6.92, 30.72], [2.84, 6.78, 29.44], [4.97, 4.66, 29.44], [5.11, 2.12, 28.86], [3.9, 5.71, 27.54], [1.47, 5.74, 26.75], [3.93, 3.28, 26.74], [6.31, 3.31, 25.74], [5.09, 6.91, 24.71], [2.73, 6.91, 23.69], [5.13, 4.49, 23.84], [5.13, 2.14, 22.84], [3.89, 5.73, 21.5], [3.99, 8.31, 20.82], [5.76, 6.45, 19.78], [6.72, 2.9, 19.51]], "relaxed_positions_A": [[1.61, 1.6, 7.68], [0.0, 9.61, 8.95], [1.61, 1.6, 10.2], [0.0, 9.61, 11.51], [1.6, 1.6, 12.8], [9.6, 0.01, 14.08], [1.59, 1.61, 15.43], [0.03, 9.58, 16.58], [1.58, 1.71, 18.16], [1.61, 4.8, 7.68], [0.0, 3.2, 8.95], [1.61, 4.8, 10.2], [0.0, 3.2, 11.51], [1.6, 4.81, 12.8], [0.01, 3.21, 14.09], [1.61, 4.82, 15.44], [9.6, 3.2, 16.76], [1.47, 4.81, 18.1], [1.61, 8.01, 7.68], [0.0, 6.41, 8.95], [1.61, 8.01, 10.2], [0.0, 6.41, 11.51], [1.6, 8.01, 12.8], [9.6, 6.4, 14.08], [1.63, 7.98, 15.31], [0.01, 6.44, 16.62], [1.61, 8.0, 17.73], [4.81, 1.6, 7.68], [3.21, 9.61, 8.95], [4.81, 1.6, 10.2], [3.2, 9.61, 11.51], [4.81, 1.6, 12.8], [3.21, 0.01, 14.08], [4.82, 1.63, 15.4], [3.17, 9.6, 16.62], [4.7, 1.51, 17.89], [4.81, 4.8, 7.68], [3.21, 3.2, 8.95], [4.81, 4.8, 10.2], [3.2, 3.2, 11.51], [4.81, 4.81, 12.8], [3.19, 3.21, 14.1], [4.84, 4.77, 15.45], [3.17, 3.21, 16.8], [4.81, 4.81, 17.98], [4.81, 8.01, 7.68], [3.21, 6.41, 8.95], [4.81, 8.01, 10.2], [3.2, 6.41, 11.51], [4.81, 8.01, 12.8], [3.22, 6.39, 14.1], [4.79, 8.0, 15.44], [3.22, 6.39, 16.64], [4.8, 8.14, 18.1], [8.01, 1.6, 7.68], [6.41, 9.61, 8.95], [8.01, 1.6, 10.2], [6.41, 9.61, 11.51], [8.01, 1.6, 12.8], [6.4, 9.6, 14.09], [8.01, 1.61, 15.41], [6.41, 0.01, 16.76], [8.16, 1.45, 17.91], [8.01, 4.8, 7.68], [6.41, 3.2, 8.95], [8.01, 4.8, 10.2], [6.41, 3.2, 11.51], [8.01, 4.81, 12.8], [6.41, 3.2, 14.1], [7.98, 4.79, 15.4], [6.42, 3.19, 16.73], [8.1, 4.91, 17.89], [8.01, 8.01, 7.68], [6.41, 6.41, 8.95], [8.01, 8.01, 10.2], [6.41, 6.41, 11.51], [8.01, 8.01, 12.8], [6.4, 6.42, 14.1], [8.0, 8.02, 15.43], [6.4, 6.44, 16.8], [7.9, 8.04, 18.17], [2.72, 4.51, 30.73], [0.46, 4.37, 29.45], [2.58, 2.24, 29.44], [2.72, 9.31, 28.87], [1.51, 3.3, 27.55], [8.69, 3.33, 26.75], [1.54, 0.87, 26.75], [3.92, 0.9, 25.74], [2.72, 4.5, 24.7], [0.33, 4.53, 23.74], [2.7, 2.07, 23.72], [2.71, 9.3, 22.79], [1.47, 3.3, 21.7], [1.35, 5.63, 20.75], [3.15, 3.74, 19.73], [4.15, 1.19, 20.16], [0.32, 2.11, 30.73], [7.66, 1.97, 29.45], [0.18, 9.45, 29.44], [0.32, 6.91, 28.87], [8.72, 0.9, 27.55], [6.29, 0.93, 26.75], [8.75, 8.08, 26.75], [1.51, 8.11, 25.74], [0.31, 2.09, 24.71], [7.49, 2.13, 23.82], [0.27, 9.34, 23.61], [0.32, 6.9, 22.79], [8.71, 0.91, 21.55], [9.3, 2.97, 19.7], [1.63, 0.96, 20.78], [1.51, 8.11, 20.0], [7.52, 9.31, 30.73], [5.26, 9.18, 29.45], [7.39, 7.05, 29.44], [7.52, 4.51, 28.87], [6.32, 8.1, 27.55], [3.89, 8.13, 26.75], [6.35, 5.67, 26.75], [8.72, 5.7, 25.74], [7.52, 9.31, 24.71], [5.08, 9.28, 23.74], [7.55, 6.92, 23.71], [7.51, 4.49, 22.86], [6.32, 8.14, 21.7], [6.64, 0.32, 19.7], [8.65, 7.98, 20.79], [8.43, 5.47, 20.16], [5.12, 6.91, 30.73], [2.86, 6.77, 29.45], [4.99, 4.65, 29.44], [5.12, 2.11, 28.87], [3.91, 5.7, 27.55], [1.48, 5.73, 26.75], [3.94, 3.27, 26.75], [6.32, 3.3, 25.74], [5.12, 6.89, 24.7], [2.75, 6.88, 23.65], [5.15, 4.46, 23.82], [5.13, 2.11, 22.86], [3.93, 5.69, 21.51], [3.98, 8.26, 20.76], [5.87, 6.46, 19.74], [6.66, 2.96, 19.62]], "largest_force_eV_per_A": 0.07}, "notes_on_the_results": {"warnings": ["The joined cell has rearranged, moving an atom of Ti in TiSe by 1.4 Å, and another search could end elsewhere.", "The crystals have begun to react or mix, and the values include that. These atoms have lost at least half of their shortest bonds to their own crystal, and are bonded to the other: 1 Se of TiSe (from Ti to W).", "The calculated cell of TiSe differs in shape from its measured one by over 5%, so the fit and the strains may not be the real crystal's."]}, "run_times": ["structure search with the learned potential PET-MAD and D3 (145 atoms): 264 s on 16 vCPUs (AMD EPYC).", "r²SCAN+rVV10 relaxation of a slab in our DFT code, 3 runs (64 to 145 atoms): 55 to 357 s each on 16 vCPUs (AMD EPYC).", "r²SCAN+rVV10 single point of a slab in our DFT code, 3 runs (64 to 145 atoms): 31 to 388 s each on 16 vCPUs (AMD EPYC)."]}